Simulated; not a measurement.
{"formula": "RbMnP", "space_group": "P4/nmm", "property": "orbital make-up of the electronic states", "method": {"name": "r²SCAN+rVV10, with Löwdin's projections of the states", "program": "our DFT code", "known_error": "In our tests on 61 crystals, our DFT code and VASP agreed within 0.05 eV on a centre and 1 point on a share nine times in ten, but another choice of orbitals often changes a share by 10 to 60% of itself, and typically moves a centre by 0.1 eV, or by 0.3 for an early metal's d and 0.7 for a metal's p."}, "notes": ["Our DFT code projects the states on free atoms' orbitals, made orthogonal by Löwdin's method, and our own script averages over energy, so counts and shares are approximate.", "A shell's centre is the mean energy of the middle 80% of its filled states, over all its element's atoms, and its marks are the means around their 10% and 90% points. Its count includes its share of the bonds, so a formally empty shell has one too.", "Energies are from the valence-band top, and states are counted down to −12 eV, or −17 for Rb 4p and P 3p. A shell may have gaps between its marks, so its centre is a mean and needn't be a level. Weight in a distant band can pull a mark far out, and the centre too.", "The shares of the highest filled and the lowest empty state are means over any states that are degenerate with them. Those within 0.3 eV can differ, since a flatter band nearby can outweigh that state.", "The rest of the states lies in shells that aren't named, such as most elements' outer s, or in no orbital, as between the atoms. Most metals' empty p shells aren't projected on, so their neighbours' counts and shares take in part of that weight.", "These states are calculated without spin–orbit coupling, which would split Rb 4p.", "The remaining notes are on the crystal's structure and ground state.", "Without a U, the gap in r²SCAN+rVV10 of a compound with moments on an open d shell can be several times too narrow.", "r²SCAN+rVV10 can choose the wrong magnetic order, or give one to a crystal that really has none."], "caution": "The crystal's structure or ground state is in some doubt; see the notes after the results.", "values": {"filled_shells": {"Rb 4p": {"electrons_per_atom": 6.0, "centre_eV": -12.51, "lower_mark_eV": -12.9, "upper_mark_eV": -12.1}, "Mn 3d": {"electrons_per_atom": 5.5, "centre_eV": -2.86, "lower_mark_eV": -4.1, "upper_mark_eV": -0.9}, "P 3p": {"electrons_per_atom": 4.6, "centre_eV": -2.46, "lower_mark_eV": -4.2, "upper_mark_eV": -0.6}}, "shares_within_0.3_eV_of_the_valence_band_top_percent": {"P 3p": 52, "Mn 3d": 40, "the rest": 8}, "shares_within_0.3_eV_of_the_conduction_band_bottom_percent": {"Mn 3d": 67, "P 3p": 3, "the rest": 30}, "shares_of_the_highest_filled_state_percent": {"P 3p": 51, "Mn 3d": 44, "the rest": 4}, "shares_of_the_lowest_empty_state_percent": {"Mn 3d": 70, "the rest": 29}}, "structure": {"origin_choice": 2, "cell": {"a": 4.233, "c": 8.051}, "sites": [["Rb", "2c", 0.25, 0.25, 0.3554], ["Mn", "2a", 0.75, 0.25, 0], ["P", "2c", 0.25, 0.25, 0.8357]], "relaxed_in": "r²SCAN+rVV10", "starting_structure": "a calculated one from the Materials Project"}, "ground_state": {"method": "r²SCAN+rVV10", "program": "our DFT code", "energy_above_hull_meV_per_atom": 0, "magnetic_order": "antiferromagnetic"}, "notes_on_the_results": {"notes": ["The highest energy at which Rb 4p holds most of the states is −12.21 eV, and the next band begins 1.30 eV above that.", "The remaining notes are on the crystal's structure and ground state.", "The crystal's relaxation moved far from the starting structure.", "The crystal's strongest bonds, judged by their lengths, formed layers before its relaxation, and now form a three-dimensional network."]}, "run_times": {"this_property": ["Our DFT code, r²SCAN+rVV10 single point with density of states (12 atoms, 108 k-points, 676-point k-mesh for the density of states, spin-polarised): 28 s on 16 vCPUs (AMD EPYC)."]}}